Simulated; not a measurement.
{"formula": "SrLa(BO3)2", "space_group": "C2/c", "property": "Bader charges", "method": {"name": "r²SCAN, with Bader's analysis of the density", "program": "our DFT code", "known_error": "In our tests on over 100 crystals, our DFT code's and VASP's mean charges of an element differed by 0.01 e in the median, and by about 0.3 e at most, in perchlorates, where our DFT code's match a calculation with all the electrons."}, "notes": ["Sites are numbered by element in the order of the structure's list, and are given only where an element's atoms differ by 0.05 e or more.", "A Bader charge is not an oxidation state: in a salt it's usually smaller, and in an alloy it also counts how the atoms share the space.", "Our own script averages the atoms' charges, and gives any maximum of the density on a bond between two like atoms of a non-metal or metalloid to those atoms.", "Electrons between the atoms, as in an electride, count as an atom's unless the density has a maximum there.", "The remaining notes are on the crystal's structure and ground state.", "r²SCAN can give a metal moments that are too large, or that the real one lacks, and can choose the wrong order."], "caution": "The crystal's structure or ground state is in some doubt; see the notes after the results.", "values": {"mean_charges_e": {"Sr": 1.69, "La": 2.27, "B": 2.41, "O": -1.46}, "charges_of_unlike_sites_e": {"O1": -1.52, "O2": -1.44, "O3": -1.42}, "mean_basin_volumes_Å3": {"Sr": 17.4, "La": 18.4, "B": 1.6, "O": 16.5}}, "structure": {"cell": {"a": 8.882, "b": 9.694, "c": 6.86, "beta": 110.92}, "sites": [["Sr", "4e", 0, 0.1587, 0.25], ["La", "4e", 0, 0.6078, 0.25], ["B", "8f", 0.2458, 0.1041, 0.7236], ["O", "8f", 0.1027, 0.3852, 0.1282], ["O", "8f", 0.1525, 0.2175, 0.648], ["O", "8f", 0.1937, 0.0212, 0.1334]], "relaxed_in": "r²SCAN", "starting_structure": "a calculated one from the Alexandria database"}, "ground_state": {"method": "r²SCAN", "program": "our DFT code", "energy_above_hull_meV_per_atom": 122, "magnetic_order": "antiferromagnetic", "kind_of_order_is_decided_in_this_method": false}, "notes_on_the_results": {"notes": ["The remaining notes are on the crystal's structure and ground state.", "The magnetic order is undecided, since the lowest states are too close to rank with confidence.", "The crystal's carriers and moments are those of holes in its anions' p bands. A functional without exact exchange spreads such holes too far, and so can a hybrid on the same symmetric structure. A real crystal would probably trap them, on single anions or in bonds between two, and not be a magnetic metal."]}, "run_times": {"this_property": ["Our DFT code, r²SCAN single point with Bader charges (20 atoms, 324 k-points, spin-polarised): 88 s on 16 vCPUs (AMD EPYC)."]}}